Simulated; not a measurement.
{"formula": "La2IrZn16", "space_group": "R3m", "property": "optical response and colour of a metal", "method": {"name": "r²SCAN", "program": "dft", "known_error": "In our tests on 21 metals, its reflectance near 633 nm missed the measured one by 4 percentage points in the median, but by 19 to 28 in copper, TiN and AuAl₂, and in an earlier test by 38 in VN."}, "notes": ["The spectrum is that of independent particles, without local fields or spin–orbit coupling. The free electrons' damping isn't calculated, but taken as 0.1 eV. The transitions between bands are smeared by 0.1 eV, and their lifetimes, which would smooth peaks and dips, are left out.", "A reflectance is a flat surface's at normal incidence, and the colour is that of its mirror reflection in daylight. They and ε are means over polarisations. The film is free-standing and has that mean ε, and the sunlight is AM1.5G. The sphere is far smaller than the wavelength, and a value for a range is a mean over photon energy.", "r²SCAN misplaces the f levels of La, so the transitions from or to them are unreliable.", "The lowest plasmon is taken as the first energy at which ε₁ rises through zero with an ε₂ under 2, or under 5 if that zero is sharp. The strongest peak of energy loss can lie far higher. Over 8 eV ε₁ often grazes zero, so the plasmon can be many eV wide, and another zero could have counted. Its energy hasn't been tested against measurement."], "values": {"unscreened_plasma_energy_of_free_electrons_eV": 2.96, "least_unscreened_plasma_energy_over_polarisations_eV": 2.91, "polarisation_of_plasmon_and_onset": "none, as they are those of the mean ε", "lowest_plasmon_eV": 12.94, "interband_onset_eV": null, "reflectance_percent": {"450 nm": 61, "550 nm": 63, "633 nm": 63, "650 nm": 63}, "permittivity_at_633_nm": {"ε1": -6.9, "ε2": 25}, "interband_ε2": {"0.5 eV": 120, "0.75 eV": 71, "1 eV": 54, "1.25 eV": 39, "1.5 eV": 31, "2 eV": 24, "3 eV": 12, "5 eV": 7.6}, "plasmonic_quality_−ε1/ε2_at_633_nm": 0.28, "colour_CIELAB": {"L*": 83, "a*": -1, "b*": 1, "C*": 2}, "sunlight_absorbed_by_an_opaque_piece_percent": 34, "daylight_through_a_10_nm_film_percent": 18, "width_of_hyperbolic_range_eV": 0.0, "absorption_of_a_small_sphere_in_water_um2_per_um3": {"400 to 700 nm": 15, "700 to 1350 nm": 4.0}, "mean_interband_ε2_from_800_to_2500_nm": 57}, "structure": {"cell": {"a": 9.005, "c": 13.174}, "sites": [["La", "3a", 0, 0, 0], ["La", "3a", 0, 0, 0.3263], ["Ir", "3a", 0, 0, 0.5583], ["Zn", "3a", 0, 0, 0.7577], ["Zn", "9b", 0.1638, 0.8362, 0.4911], ["Zn", "9b", 0.1668, 0.8332, 0.1481], ["Zn", "9b", 0.1692, 0.8308, 0.8392], ["Zn", "18c", 0, 0.2821, 0.6572]], "relaxed_in": "r²SCAN", "starting_structure": "a calculated one from the Alexandria database"}, "ground_state": {"method": "r²SCAN", "program": "dft", "energy_above_hull_meV_per_atom": 10, "magnetic_order": "none"}, "notes_on_the_results": {"notes": ["The free electrons' plasma energy is 2.96 eV (2.9 across c and 3.1 along c). With the transitions between bands, the lowest plasmon lies at 12.94 eV, where the mean ε₁ rises through zero and ε₂, with the free electrons' part, is 0.83.", "The mean ε₂ of the transitions between bands is already over 1 at 0.3 eV, the lowest energy that is looked at, so no onset is given. A clear window, in which it stays under 1 just above the plasmon, is looked for only where the plasmon lies under 5 eV.", "At 633 nm, depending on the polarisation, it reflects 61% across c and 67% along c, a contrast of 6 points.", "The absorption of a small sphere of it in water has no strong, clear peak between 0.5 and 5 eV, but rises to 69 μm² per μm³ by 5 eV. The sphere's plasmon needs ε₁ near −3.5 and a small ε₂."]}, "run_times": {"this_property": ["r²SCAN single point with independent-particle optics (19 atoms, 200 k-points, 238 bands, k·p interpolation between the k-points): 4.3 min on 4 vCPUs (AMD EPYC)."]}}